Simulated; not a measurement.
{"formula": "Sr2BiAlS5", "space_group": "Cmc2_1", "property": "Seebeck coefficient against doping and temperature", "of": {"carriers": "holes"}, "method": {"name": "Boltzmann equation at a constant relaxation time, on HSE06's bands with spin–orbit coupling, as our own script fitted them to its levels and r²SCAN's", "program": "The DFT code and BoltzTraP2 26.3.1", "known_error": "In our only tests with gaps over 1 eV in r²SCAN, on three oxides and TiCoSb, whose gaps reach 2.2 eV, it fell short of all 14 measured coefficients, typically by a third. Our checks add no k-points between the lines that a note describes, so a value can occasionally be off by several times what they show, above all where many bands cross near an edge, as in a supercell."}, "notes": ["Each mass is that of one parabolic band with as many holes and the same conductivity or Seebeck coefficient.", "The values without an axis are for grains of all orientations side by side.", "While one sign of carrier conducts, the coefficient depends on how the relaxation time changes with energy, and not on its length. The second set of values has scattering in proportion to the density of states, which in doped crystals missed measurements by more, nearly always falling short, and sometimes had the wrong sign.", "The highest power factor is sought among the dopings of 10¹⁷ to 10²¹ per cm³ that give the coefficient the carriers' own sign, and leave the Fermi level within 0.5 eV of the gap.", "Doping only moves the Fermi level in the static crystal's bands, which is crude at 10²¹ per cm³. Phonon drag and polarons are left out, and whether the crystal can be so doped or so heated isn't calculated.", "The remaining notes are on the crystal's structure and ground state.", "Without spin–orbit coupling, the gap in r²SCAN of a compound of Pb, Bi or Po can be far wider than the real one, as it is in PbTe and Bi₂Te₃.", "With spin–orbit coupling a gap in r²SCAN is usually too narrow, so it needn't be nearer the real one than the gap without."], "values": {"net_doping_per_cm3": [1e+18, 1e+19, 1e+20, 1e+21], "seebeck_coefficient_microvolt_per_K": {"300 K": [581, 385, 201, 64], "600 K": [678, 480, 285, 109], "900 K": [721, 523, 326, 135]}, "seebeck_coefficient_with_scattering_by_density_of_states_microvolt_per_K": {"300 K": [504, 309, 133, 32], "600 K": [613, 416, 225, 80], "900 K": [677, 479, 284, 118]}, "seebeck_coefficient_by_axis_microvolt_per_K": {"a": {"300 K": [580, 383, 198, 54], "600 K": [670, 472, 276, 101], "900 K": [715, 517, 320, 132]}, "b": {"300 K": [573, 377, 204, 110], "600 K": [712, 514, 322, 141], "900 K": [750, 552, 354, 153]}, "c": {"300 K": [587, 390, 204, null], "600 K": [675, 477, 281, 102], "900 K": [716, 518, 320, null]}}, "conductivity_over_relaxation_time_1e18_per_ohm_m_s": {"300 K": [0.027, 0.27, 2.6, 19], "600 K": [0.022, 0.22, 2.1, 17], "900 K": [0.018, 0.18, 1.8, 15]}, "conductivity_over_relaxation_time_by_axis_1e18_per_ohm_m_s": {"a": {"300 K": [0.044, 0.44, 4.2, 29], "600 K": [0.034, 0.34, 3.3, 25], "900 K": [0.028, 0.28, 2.7, 22]}, "b": {"300 K": [0.01, 0.099, 0.9, 9.5], "600 K": [0.0092, 0.092, 0.92, 9.7], "900 K": [0.0091, 0.091, 0.91, 9.1]}, "c": {"300 K": [0.027, 0.26, 2.6, 19], "600 K": [0.022, 0.22, 2.1, 17], "900 K": [0.018, 0.18, 1.8, null]}}, "fermi_level_below_the_valence_band_top_eV": {"300 K": [-0.11, -0.04, 0.02, 0.15], "600 K": [-0.28, -0.16, -0.03, 0.13], "900 K": [-0.47, -0.3, -0.11, 0.11]}, "conductivity_mass_in_electron_masses": {"300 K": [1.0, 1.1, 1.1, 1.5], "600 K": [1.3, 1.3, 1.3, 1.6], "900 K": [1.5, 1.5, 1.6, 1.8]}, "seebeck_mass_in_electron_masses": {"300 K": [2.0, 2.0, 2.1, 2.2], "600 K": [2.1, 2.1, 2.1, 2.0], "900 K": [1.9, 1.9, 1.9, 1.8]}, "highest_power_factor_over_relaxation_time_1e10_W_per_m_K2_s": {"300 K": 12, "600 K": 24, "900 K": 31}, "doping_at_that_power_factor_per_cm3": {"300 K": 2e+20, "600 K": 4e+20, "900 K": 6e+20}, "seebeck_coefficient_at_that_power_factor_microvolt_per_K": {"300 K": 145, "600 K": 166, "900 K": 179}, "gap_of_these_bands_eV": 2.25}, "structure": {"cell": {"a": 3.971, "b": 17.741, "c": 12.581}, "sites": [["Sr", "4a", 0, 0.1115, 0], ["Sr", "4a", 0, 0.1262, 0.3504], ["Bi", "4a", 0, 0.2032, 0.646], ["Al", "4a", 0, 0.4505, 0.263], ["S", "4a", 0, 0.0245, 0.6716], ["S", "4a", 0, 0.2867, 0.9951], ["S", "4a", 0, 0.3271, 0.31], ["S", "4a", 0, 0.3484, 0.6729], ["S", "4a", 0, 0.4919, 0.9184]], "relaxed_in": "r²SCAN", "starting_structure": "a calculated one from the Alexandria database"}, "ground_state": {"method": "r²SCAN", "program": "dft", "energy_above_hull_meV_per_atom": 12, "magnetic_order": "none"}, "notes_on_the_results": {"notes": ["The bands are r²SCAN's, corrected by a fit to HSE06's own levels at 36 k-points. Near the edges the fit misses a point that is left out of it by about 3 meV, on average.", "The bands have a gap of 2.25 eV, against a gap of 1.91 eV in r²SCAN with spin–orbit coupling.", "The sums count the calculated bands' states within 1.2 eV of the band edges, with BoltzTraP2's limit on the Fermi function's argument (fd._FD_XMAX) set to 60. For the second set, our script finds the mean squared velocity at each energy in bins of 0.005 meV, on up to eight randomly shifted k-meshes.", "BoltzTraP2 interpolated the bands from 294 k-points that symmetry leaves distinct, and misses further points near the edges by about 1 meV. The crystal's lattice planes lie up to 12.6 Å apart, so each k-point near a band edge was put on a line of 12 across the zone, at right angles to those planes. As a check, the sums were repeated with lines of half as many, and with a Fourier series that is smoother from one line to the next, each time with other random shifts. That changes the given tables of Seebeck coefficients and conductivities by 5% or less, with a coefficient's size taken as at least 86 μV/K and at most 500. Any that it changes by over 5%, or doesn't give, is null, as is an axis's coefficient wherever its conductivity is. So is any mass or power factor that rests on one, or itself changes by over 10%, or whose best doping isn't settled."]}, "run_times": {"this_property": ["r²SCAN+SOC single point with band energies, 5 runs (18 atoms, 24 k-points): from 27 s (bands at 6 k-points) to 1.7 min (bands at 63 k-points) on 16 vCPUs (Intel Xeon), summing to 5.6 min.", "Gaussian-process model of a hybrid's correction to the bands, 3 runs: 1 to 2 s each on 4 vCPUs (Intel Xeon), summing to 5 s.", "HSE06+SOC single point with band energies, 2 runs (18 atoms, 10 k-points, light settings): 91 s (bands at 12 k-points) and 4.2 min (bands at 18 k-points) on 32 vCPUs.", "r²SCAN+SOC single point with band energies, 2 runs (18 atoms, 24 k-points): 3.1 min (bands at 74 k-points) and 5.3 min (bands at 73 k-points) on 16 vCPUs (Intel Xeon).", "BoltzTraP2, band interpolation and Boltzmann transport, 3 runs (18 atoms, 28 bands): from 23 s (189 irreducible k-points) to 27 s (294 irreducible k-points) on 4 vCPUs (AMD EPYC), summing to 74 s.", "Together these used 6.9 vCPU-hours."]}}